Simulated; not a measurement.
{"formula": "SnGe2Se3", "space_group": "P2_1/m", "property": "effective masses", "method": {"name": "r²SCAN+rVV10 without spin–orbit coupling or phonons, as the bare bands' conductivity masses, averaged over each edge's carriers at 300 K", "program": "The DFT code and BoltzTraP2 26.3.1", "known_error": "In our tests against HSE06 with spin–orbit coupling, r²SCAN's mean masses were 8% off for the electrons of 12 semiconductors and 13% off for the holes of nine, which were mostly too light."}, "notes": ["The layers lie in the ab plane.", "A carrier's mass is the harmonic mean over directions.", "The distance to the next band is the least at one k-point, among the states within 0.1 eV of the edge.", "Spin–orbit coupling on its heavy atoms can change the masses markedly.", "Coordinates of k are in the reciprocal axes of the conventional cell."], "caution": "The crystal's structure or ground state is in some doubt; see the notes after the results.", "structure": {"cell": {"a": 5.994, "b": 3.923, "c": 12.613, "beta": 81.78}, "sites": [["Sn", "2e", 0.0929, 0.25, 0.2585], ["Ge", "2e", 0.3339, 0.25, 0.9156], ["Ge", "2e", 0.3001, 0.25, 0.5908], ["Se", "2e", 0.5659, 0.25, 0.2195], ["Se", "2e", 0.7288, 0.25, 0.5422], ["Se", "2e", 0.9146, 0.25, 0.8932]], "relaxed_in": "r²SCAN+rVV10", "starting_structure": "a calculated one from the Alexandria database"}, "values": {"electron_mass_mₑ": 0.21, "electron_masses_by_direction_mₑ": {"at 13° from a": 0.16, "at 13° from the normal to the ab plane": 0.21, "along b": 0.31}, "electron_mass_within_layers_mₑ": 0.21, "electron_density_of_states_mass_mₑ": 0.33, "effective_density_of_conduction_states_at_300_K_per_cm3": 4.7e+18, "conduction_bottom_at": "near k = (0.5, 0.44, 0)", "distance_to_the_next_conduction_band_eV": 0.12, "hole_mass_mₑ": 0.22, "hole_masses_by_direction_mₑ": {"along b": 0.15, "at 4° from the normal to the ab plane": 0.17, "at 4° from a": 0.9}, "hole_mass_within_layers_mₑ": 0.26, "hole_density_of_states_mass_mₑ": 0.45, "effective_density_of_valence_states_at_300_K_per_cm3": 7.5e+18, "valence_top_at": "near k = (0.26, 0.01, −0.33)", "distance_to_the_next_valence_band_eV": 0.32}, "ground_state": {"method": "r²SCAN+rVV10", "program": "dft", "energy_above_hull_meV_per_atom": 42, "magnetic_order": "none"}, "notes_on_the_results": {"notes": ["The remaining notes are on the crystal's structure and ground state.", "The crystal's relaxation moved far from the starting structure.", "At its size, the gap in r²SCAN+rVV10 is typically 20 to 40% too narrow, by our tests, and can be under half the real one."]}, "run_times": {"this_property": ["r²SCAN+rVV10 single point with band energies, 6 runs (12 atoms, 80 k-points): from 9 s (bands at 60 k-points) to 25 s (bands at 288 k-points) on 16 vCPUs, summing to 89 s.", "r²SCAN+rVV10 single point with band energies (12 atoms, 80 k-points, bands at 2 k-points): 20 s on 4 vCPUs (Intel Xeon).", "BoltzTraP2, band interpolation and Boltzmann transport (12 atoms, 4 bands, 672 irreducible k-points): 22 s on 4 vCPUs (AMD EPYC).", "Together these used 27 vCPU-minutes."]}}